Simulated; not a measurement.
{"material": "amorphous Ti₀.₈Ca₀.₂O₁.₈ on Si", "family": "amorphous insulators on silicon, germanium and other cubic channels", "design": {"channel": "Si", "host": "Ti", "guest": "Ca", "share": 0.2, "nitrogen": 0}, "what": "one cell of amorphous Ti₀.₈Ca₀.₂O₁.₈", "formula": "Ca8Ti32O72", "method": "Quenched from the melt with the learned potential PET-MAD, which also gave the vibrations, and relaxed with its cell in r²SCAN (our DFT code). The gap with vibrations is from one snapshot, so its difference from the gap at rest is noisy. A gap is at Γ. It passes over one filled level for every 20 anions, and up to as many empty ones that are spread over fewer than ten atoms. The number of empty levels that are passed over is 1 in r²SCAN, 1 in HSE06, and in dielectric-dependent PBE0 1 at rest and 2 in the snapshot. So those four gaps may not all end on the same level. With 1 empty level passed over in each, and the same filled ones, the gaps would be 3.46, 4.63, 5.22 and 4.85 eV. Our DFT code is version 0.2.0, and VASP is version 6.6.1, in our patched build r10. PET-MAD gives forces in two ways, as the gradient of its energy and by a quicker direct prediction, which needn't agree with it. This cell was quenched with the gradient, and the glasses in the method's own check against measurements with the direct forces. The optical permittivity is from r²SCAN in VASP.", "check_against_measurements": {"summary": "This method failed its check, against internal photoemission from one group on 12 channels and photoemission from seven groups on silicon. Between channels, a change in the insulator's conduction edge over the channel's valence edge was 0.68 eV off (root mean square), where 0.5 was allowed and predicting no change gives 0.70. A change of insulator was 0.69 eV off for electrons, against 0.64, and 0.87 for holes, against 0.92. Without silica, both were about twice as far off as predicting no change. Against internal photoemission, the conduction edges of insulators other than silica lay 0.5 eV too low on silicon, on average, and 0.5 eV too high on germanium. Barriers for holes were 0.7 eV too high on average, and Al₂O₃'s and HfO₂'s on silicon 0.9 to 2.3 eV too high. Nine of the alloy channels weren't compared, SiGe among them. The channel's gap, which the barrier for electrons subtracts, is unchecked, as are the density, the permittivity and the bonds.", "properties": {}}, "caveats": ["By our own rule, a cell is partly crystallised if its cations' strongest Bragg peak is over half a perfect crystal's. Glassy ones have 0.15 to 0.4 of it, and some lie between.", "The hybrid's gaps of these glasses can miss those of real films by about 2 eV either way. Silica's is 9.9 eV against a measured 8.9 (Afanas'ev and Stesmans, 2000)."], "quench_ps": 14.4, "partly_crystallised": false, "density_g_cm3": 3.292, "optical_permittivity_zz": 4.329, "gap_ev": {"r2scan": 3.458, "hse06": 4.633, "dielectric_dependent_pbe0": 5.22, "dielectric_dependent_pbe0_with_vibrations": 4.891}, "cations": {"Ca": {"anions_around": 6.5, "median_bond_angstrom": 2.422}, "Ti": {"anions_around": 5.25, "median_bond_angstrom": 1.91}}, "largest_force_left_ev_angstrom": 0.019, "structure_from_learned_potential": {"lattice_angstrom": [[11.588, 0.0, 0.0], [0.0, 11.588, 0.0], [0.0, 0.0, 11.588]], "sites_fractional": [["O", 0.8514, 0.1724, 0.2142], ["Ti", 0.4566, 0.5901, 0.1448], ["Ti", 0.6388, 0.8893, 0.1834], ["Ca", 0.281, 0.6493, 0.5101], ["Ti", 0.6268, 0.2914, 0.9069], ["O", 0.6684, 0.2703, 0.2446], ["O", 0.5589, 0.1954, 0.0288], ["O", 0.9321, 0.6477, 0.4651], ["Ti", 0.5718, 0.6793, 0.3582], ["O", 0.1654, 0.4302, 0.8812], ["O", 0.561, 0.7462, 0.6636], ["Ti", 0.2148, 0.4991, 0.2575], ["Ti", 0.7131, 0.1718, 0.1321], ["O", 0.6127, 0.0767, 0.4446], ["O", 0.9032, 0.3577, 0.3541], ["O", 0.448, 0.4375, 0.1038], ["O", 0.1308, 0.0698, 0.1815], ["O", 0.8233, 0.6861, 0.2646], ["O", 0.2533, 0.2323, 0.7305], ["Ca", 0.7942, 0.5142, 0.3635], ["Ti", 0.8758, 0.6652, 0.8423], ["Ti", 0.6562, 0.6185, 0.631], ["Ca", 0.4166, 0.3521, 0.6862], ["Ti", 0.9984, 0.2616, 0.6242], ["O", 0.3844, 0.9982, 0.2846], ["O", 0.0933, 0.9241, 0.808], ["Ti", 0.7899, 0.4488, 0.0123], ["O", 0.5869, 0.4772, 0.6452], ["O", 0.4105, 0.6924, 0.0349], ["Ti", 0.0751, 0.5047, 0.981], ["O", 0.3329, 0.775, 0.6466], ["Ti", 0.6891, 0.0451, 0.7617], ["O", 0.2716, 0.9945, 0.6786], ["O", 0.1776, 0.0315, 0.4548], ["O", 0.2957, 0.4551, 0.565], ["O", 0.9745, 0.6067, 0.7314], ["Ti", 0.8801, 0.7854, 0.3884], ["O", 0.5328, 0.0221, 0.7017], ["Ti", 0.4591, 0.8588, 0.6877], ["O", 0.2791, 0.2694, 0.9864], ["Ti", 0.1816, 0.4021, 0.4814], ["O", 0.3348, 0.0239, 0.0416], ["Ti", 0.0846, 0.8097, 0.9223], ["Ti", 0.2171, 0.1183, 0.6063], ["O", 0.8523, 0.0371, 0.8256], ["O", 0.5699, 0.2458, 0.6118], ["O", 0.0262, 0.6545, 0.9559], ["O", 0.8401, 0.2752, 0.6111], ["Ti", 0.4181, 0.295, 0.0336], ["Ti", 0.7549, 1.0, 0.4582], ["O", 0.7581, 0.8316, 0.0855], ["O", 0.4755, 0.3307, 0.8794], ["O", 0.1298, 0.4901, 0.1273], ["O", 0.3292, 0.6027, 0.2348], ["O", 0.6934, 0.201, 0.8024], ["Ti", 0.3789, 0.8468, 0.9931], ["O", 0.6799, 0.6568, 0.469], ["O", 0.0214, 0.2857, 0.7754], ["O", 0.6845, 0.3521, 0.4402], ["O", 0.7595, 0.2846, 0.0203], ["O", 0.0171, 0.9322, 0.028], ["O", 0.6863, 0.4394, 0.8951], ["O", 0.0383, 0.4278, 0.5719], ["O", 0.1493, 0.5432, 0.3917], ["O", 0.6, 0.6943, 0.1727], ["O", 0.1037, 0.1458, 0.9434], ["O", 0.8062, 0.0549, 0.0445], ["Ti", 0.172, 0.2686, 0.8589], ["Ti", 0.8047, 0.2488, 0.3494], ["Ti", 0.7515, 0.6669, 0.129], ["O", 0.1418, 0.252, 0.5085], ["O", 0.5384, 0.5374, 0.3012], ["O", 0.5588, 0.8448, 0.3196], ["O", 0.7474, 0.5025, 0.1542], ["O", 0.8478, 0.8655, 0.5154], ["O", 0.7506, 0.0163, 0.6247], ["Ca", 0.506, 0.3461, 0.3107], ["Ti", 0.9419, 0.5521, 0.5904], ["Ti", 0.6966, 0.3506, 0.5915], ["Ti", 0.4462, 0.0561, 0.151], ["O", 0.0522, 0.109, 0.6372], ["O", 0.4057, 0.209, 0.1872], ["O", 0.0108, 0.8594, 0.3366], ["O", 0.4439, 0.7112, 0.4348], ["O", 0.9423, 0.4186, 0.976], ["O", 0.795, 0.4997, 0.5869], ["O", 0.6165, 0.0459, 0.1926], ["O", 0.7754, 0.9086, 0.3138], ["O", 0.4474, 0.9356, 0.5258], ["O", 0.1024, 0.8274, 0.5831], ["Ti", 0.4123, 0.875, 0.3907], ["Ca", 0.2476, 0.1584, 0.3204], ["Ca", 0.937, 0.9976, 0.2017], ["Ti", 0.1559, 0.0241, 0.0403], ["O", 0.366, 0.1649, 0.5235], ["O", 0.1853, 0.7351, 0.8196], ["O", 0.5054, 0.8983, 0.0906], ["O", 0.2589, 0.8145, 0.3906], ["O", 0.8033, 0.6168, 0.9808], ["O", 0.8536, 0.1116, 0.4295], ["Ti", 0.508, 0.1029, 0.5596], ["Ca", 0.9413, 0.9471, 0.6785], ["O", 0.2614, 0.3642, 0.3297], ["O", 0.673, 0.9298, 0.8738], ["Ca", 0.9107, 0.1967, 0.9179], ["Ti", 0.8112, 0.9349, 0.9439], ["Ti", 0.132, 0.8883, 0.4387], ["Ti", 0.1992, 0.8475, 0.7129], ["O", 0.9045, 0.8161, 0.8586], ["O", 0.7525, 0.6596, 0.7475], ["O", 0.2156, 0.8535, 0.0133], ["O", 0.4135, 0.8624, 0.8454]]}, "structure_after_r2scan": {"lattice_angstrom": [[11.363, 0.133, -0.224], [0.133, 11.7, 0.294], [-0.224, 0.294, 11.411]], "sites_fractional": [["O", 0.8492, 0.1678, 0.2298], ["Ti", 0.4516, 0.5866, 0.1418], ["Ti", 0.6461, 0.8878, 0.1867], ["Ca", 0.2685, 0.6551, 0.5112], ["Ti", 0.626, 0.3021, 0.9035], ["O", 0.6621, 0.2628, 0.2529], ["O", 0.5598, 0.2045, 0.0247], ["O", 0.9346, 0.6475, 0.5002], ["Ti", 0.5672, 0.6709, 0.3571], ["O", 0.1707, 0.4236, 0.8568], ["O", 0.5748, 0.739, 0.6772], ["Ti", 0.2059, 0.5005, 0.2372], ["Ti", 0.713, 0.1746, 0.1399], ["O", 0.6152, 0.0859, 0.4426], ["O", 0.9097, 0.3371, 0.3639], ["O", 0.439, 0.4374, 0.1028], ["O", 0.127, 0.0699, 0.1737], ["O", 0.8371, 0.6815, 0.2765], ["O", 0.2538, 0.2301, 0.7191], ["Ca", 0.8249, 0.507, 0.3778], ["Ti", 0.8863, 0.6709, 0.8543], ["Ti", 0.6612, 0.6106, 0.6322], ["Ca", 0.408, 0.3628, 0.6815], ["Ti", 0.9922, 0.2624, 0.607], ["O", 0.3811, 0.9951, 0.2824], ["O", 0.1178, 0.9309, 0.8259], ["Ti", 0.7916, 0.4534, 0.0136], ["O", 0.5808, 0.4766, 0.6415], ["O", 0.4183, 0.6968, 0.025], ["Ti", 0.0754, 0.5048, 0.9452], ["O", 0.3417, 0.7721, 0.6468], ["Ti", 0.6907, 0.0499, 0.7669], ["O", 0.2783, 0.9949, 0.6632], ["O", 0.1617, 0.0442, 0.4442], ["O", 0.2796, 0.464, 0.5553], ["O", 0.9971, 0.5758, 0.7798], ["Ti", 0.8796, 0.7799, 0.4039], ["O", 0.5321, 0.0257, 0.7037], ["Ti", 0.4676, 0.8549, 0.687], ["O", 0.2792, 0.2598, 0.9741], ["Ti", 0.1622, 0.4131, 0.4695], ["O", 0.327, 0.0258, 0.0332], ["Ti", 0.092, 0.8053, 0.9366], ["Ti", 0.2151, 0.1212, 0.5952], ["O", 0.8629, 0.0465, 0.8303], ["O", 0.5552, 0.2495, 0.6002], ["O", 0.0248, 0.6595, 0.9761], ["O", 0.8291, 0.2566, 0.5793], ["Ti", 0.4155, 0.2987, 0.0279], ["Ti", 0.7527, 0.9919, 0.4655], ["O", 0.7663, 0.8338, 0.0936], ["O", 0.4706, 0.3446, 0.8736], ["O", 0.1381, 0.4752, 0.0956], ["O", 0.3167, 0.6087, 0.2172], ["O", 0.695, 0.2129, 0.8001], ["Ti", 0.3778, 0.8484, 0.9943], ["O", 0.6825, 0.6452, 0.4714], ["O", 0.0098, 0.2881, 0.7603], ["O", 0.6794, 0.3658, 0.4328], ["O", 0.7601, 0.2932, 0.0267], ["O", 0.0066, 0.9286, 0.0299], ["O", 0.6809, 0.4508, 0.8945], ["O", 0.0262, 0.4357, 0.5693], ["O", 0.1231, 0.5422, 0.3631], ["O", 0.6076, 0.6916, 0.1762], ["O", 0.096, 0.1469, 0.9355], ["O", 0.8099, 0.0623, 0.0491], ["Ti", 0.169, 0.2651, 0.8443], ["Ti", 0.8007, 0.2395, 0.3691], ["Ti", 0.7598, 0.6675, 0.1361], ["O", 0.1317, 0.261, 0.4972], ["O", 0.5263, 0.5355, 0.2965], ["O", 0.5556, 0.8349, 0.3179], ["O", 0.7656, 0.5039, 0.1607], ["O", 0.8421, 0.8571, 0.5293], ["O", 0.7507, 0.0124, 0.6322], ["Ca", 0.498, 0.3439, 0.3107], ["Ti", 0.9316, 0.5513, 0.63], ["Ti", 0.6877, 0.3467, 0.5862], ["Ti", 0.4414, 0.0541, 0.1479], ["O", 0.0528, 0.1128, 0.6333], ["O", 0.404, 0.206, 0.182], ["O", 0.0087, 0.8563, 0.3536], ["O", 0.439, 0.7029, 0.4345], ["O", 0.9408, 0.4224, 0.963], ["O", 0.7946, 0.4781, 0.6017], ["O", 0.6159, 0.0434, 0.1892], ["O", 0.7701, 0.901, 0.3199], ["O", 0.4641, 0.9293, 0.5252], ["O", 0.1087, 0.836, 0.6025], ["Ti", 0.4134, 0.8707, 0.3918], ["Ca", 0.2413, 0.1673, 0.3106], ["Ca", 0.941, 0.9986, 0.2133], ["Ti", 0.1517, 0.0233, 0.0344], ["O", 0.3594, 0.1595, 0.5011], ["O", 0.1902, 0.7298, 0.8363], ["O", 0.5037, 0.9003, 0.0889], ["O", 0.2553, 0.8245, 0.3991], ["O", 0.7929, 0.6266, 0.9772], ["O", 0.8623, 0.0888, 0.4341], ["Ti", 0.5049, 0.1042, 0.5539], ["Ca", 0.9484, 0.9514, 0.6858], ["O", 0.2594, 0.3717, 0.3224], ["O", 0.6864, 0.9343, 0.8783], ["Ca", 0.9036, 0.2105, 0.9124], ["Ti", 0.8348, 0.9457, 0.9546], ["Ti", 0.1306, 0.8985, 0.4535], ["Ti", 0.2189, 0.8503, 0.7338], ["O", 0.917, 0.8204, 0.852], ["O", 0.7972, 0.6529, 0.7166], ["O", 0.2169, 0.8475, 0.0374], ["O", 0.3922, 0.869, 0.8368]]}, "run_times": ["r²SCAN and HSE06 on the channel's crystal in our DFT code (8 atoms): 26 s on 16 vCPUs (Intel Xeon).", "melt and quench of the insulator on the channel with PET-MAD, 10 runs (216 atoms): 428 to 1,258 s each on 16 vCPUs (AMD EPYC, Intel Xeon).", "r²SCAN relaxation of the stack in our DFT code, 10 runs (216 atoms): 122 to 504 s each on 16 vCPUs (AMD EPYC, Intel Xeon).", "melt, quench and vibrations of the glass with PET-MAD, on its energy's gradient, 6 runs (112 atoms): 3,859 to 4,606 s each on 4 vCPUs (AMD EPYC).", "r²SCAN relaxation of the glass in our DFT code, 6 runs (112 atoms): 233 to 570 s each on 16 vCPUs (AMD EPYC, Intel Xeon).", "levels of the glass in our DFT code, once with HSE06 and twice with dielectric-dependent PBE0, 6 runs (112 atoms): 355 to 627 s each on 16 vCPUs (AMD EPYC, Intel Xeon)."]}